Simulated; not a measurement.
{"formula": "Cr3Ni4Rh4", "space_group": "Immm", "property": "orbital make-up of the electronic states", "method": {"name": "r²SCAN, with Löwdin's projections of the states", "program": "our DFT code", "known_error": "In our tests on 61 crystals, our DFT code and VASP agreed within 0.05 eV on a centre and 1 point on a share nine times in ten, but another choice of orbitals often changes a share by 10 to 60% of itself, and typically moves a centre by 0.1 eV, or by 0.3 for an early metal's d and 0.7 for a metal's p."}, "notes": ["Our DFT code projects the states on free atoms' orbitals, made orthogonal by Löwdin's method, and our own script averages over energy, so counts and shares are approximate.", "A shell's centre is the mean energy of the middle 80% of its filled states, over all its element's atoms, and its marks are the means around their 10% and 90% points. Its count includes its share of the bonds, so a formally empty shell has one too.", "Energies are from the Fermi level, and states are counted down to −12 eV, or −17 for Cr 3d. A shell may have gaps between its marks, so its centre is a mean and needn't be a level. Weight in a distant band can pull a mark far out, and the centre too.", "Densities of states are of both spins, and are converged to about 5%, except beside narrow peaks and in dips. Those at the Fermi level are averaged over about 0.1 eV, so beside a steep edge they take in its tail.", "The rest of the states lies in shells that aren't named, such as most elements' outer s, or in no orbital, as between the atoms. Most metals' empty p shells aren't projected on, so their neighbours' counts and shares take in part of that weight.", "The remaining notes are on the crystal's structure and ground state.", "r²SCAN puts the magnetic metals Cr, Fe and Co too low in energy beside many of their compounds, so one that has been made can seem unstable, most of all where that element is among its competing phases.", "r²SCAN can give a metal moments that are too large, or that the real one lacks, and can choose the wrong order."], "structure": {"cell": {"a": 2.649, "b": 3.574, "c": 28.835}, "sites": [["Cr", "2a", 0, 0, 0], ["Cr", "4i", 0, 0, 0.3633], ["Ni", "4i", 0, 0, 0.0934], ["Ni", "4i", 0, 0, 0.2701], ["Rh", "4i", 0, 0, 0.1828], ["Rh", "4i", 0, 0, 0.4522]], "relaxed_in": "r²SCAN", "starting_structure": "a calculated one from the Alexandria database"}, "values": {"filled_shells": {"Cr 3d": {"electrons_per_atom": 5.0, "centre_eV": -2.26, "lower_mark_eV": -4.6, "upper_mark_eV": -0.5}, "Ni 3d": {"electrons_per_atom": 8.8, "centre_eV": -2.03, "lower_mark_eV": -4.0, "upper_mark_eV": -0.6}, "Rh 4d": {"electrons_per_atom": 8.3, "centre_eV": -3.01, "lower_mark_eV": -5.0, "upper_mark_eV": -0.7}}, "states_at_the_fermi_level_per_eV_per_atom": 1.02, "mean_states_per_eV_per_atom_in_ranges_from_the_fermi_level": {"−1.5 to 0 eV": 1.66, "−0.3 to 0 eV": 1.11, "0 to 0.3 eV": 0.95, "0 to 1.5 eV": 0.8}, "shares_at_the_fermi_level_percent": {"Ni 3d": 43, "Rh 4d": 27, "Cr 3d": 22, "the rest": 8}, "states_at_the_fermi_level_per_eV_per_atom_of_its_element": {"Cr 3d": 0.83, "Ni 3d": 1.2, "Rh 4d": 0.76}}, "ground_state": {"method": "r²SCAN", "program": "our DFT code", "energy_above_hull_meV_per_atom": 69, "magnetic_order": "ferrimagnetic", "kind_of_order_is_decided_in_this_method": null}, "notes_on_the_results": {"notes": ["Within 1.5 eV of the Fermi level the density of states, per eV and atom and averaged over about 0.1 eV, is highest (1.98) at −1.10 eV. Within 1.5 eV of the Fermi level it is lowest (0.67) at the upper end of that range."]}, "run_times": {"this_property": ["Our DFT code, r²SCAN single point with density of states (22 atoms, 648 k-points, 16×16×16 k-mesh for the density of states, spin-polarised): 18 min on 16 vCPUs (Intel Xeon)."]}}